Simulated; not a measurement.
{"material": "amorphous SiO₂/largely crystalline HfO₂ with an oxide layer of 75% W and 25% Y", "family": "dipole layers between amorphous silica and largely crystalline hafnia", "design": {"dopant": "Y", "codopant": "W", "share": 75}, "added_cations_1e14_per_cm2": {"W": 5.44, "Y": 1.81}, "method": "Learned potentials made this structure. NEP89 quenched the two films, and PET-MAD relaxed them, and then, with every mass set to 25 u, melted the middle of the stack at 5000 K, held it at 3200 K for 4.5 ps, cooled it to 1400 K in 9 ps and then to 100 K, and relaxed it. r²SCAN at 500 eV (PAW, Γ point, dipole correction) then relaxed it for up to 12 steps, towards 0.12 eV/Å. Atoms tagged 0 stayed where the potentials put them, and those tagged 2 moved as one body. The undoped stacks' and crystalline oxides' values were calculated beforehand in the DFT code, with the same PAW files. A threshold shift is the vacuum step of a blank, which is the same stack with a layer of HfO₂, less this stack's.", "check_against_measurements": "This method missed its check: for six elements, differences between mean shifts were 0.32 V off, where 0.25 was allowed and predicting no change gives 0.44. That supports a large change's direction, and not its size. The other quantities are unchecked. No measured shift was compared for W. Measured with Y alone, in other stacks: −0.14 V for 0.1 nm of its oxide, and −0.22 V for 0.7 nm (Zheng et al., IEEE Transactions on Electron Devices, 2022).", "limits": "There is no silicon channel, gate metal or fixed charge, and the layer was put at the interface by hand. The potentials have no explicit long-range electrostatics. PET-MAD's energies favour large dipoles more than r²SCAN's do, so it probably exaggerates differences between layers. The slab's free faces can set its gap. The melt's height is fixed by an assumed volume for each oxide, which the added thickness mostly repeats.", "note": "This is one small glass. Its step scatters from glass to glass by 0.6 to 1.2 V, depending on the layer, so only the mean of many is a prediction. A state's shares are as the DFT code divides it among the atoms, and another division would give other shares.", "zero_of_the_shifts": "The blank only adds HfO₂ to HfO₂, which should shift nothing, yet its vacuum step lies 0.26 ± 0.05 V from that of the stack with no layer, for an unknown cause. So the zero of these shifts is unsure by about that much, and those from the blank were mostly more negative than the measured ones. This layer's mean shift is negative from the blank and positive from the stack with no layer, so the calculation doesn't show which way it moves a threshold.", "threshold_shift_of_all_cells_V": {"mean": -0.235, "standard_error": 0.076, "cells": 127, "mean_from_the_stack_with_no_layer": 0.027}, "r2SCAN": {"vacuum_step_hafnia_less_silica_eV": -1.118, "slab_gap_eV": 3.019, "highest_filled_state_shares": {"O": 0.95, "Si": 0.0, "Hf": 0.04, "W": 0.0, "Y": 0.0}, "lowest_empty_state_shares": {"O": 0.39, "Si": 0.01, "Hf": 0.01, "W": 0.58, "Y": 0.02}, "threshold_shift_V": -0.299, "largest_force_left_eV_per_angstrom": 0.095, "dopants": {"W": {"effective_coordination_number": 4.39, "oxygen_bond_angstrom": 1.825, "share_of_its_oxygens_on_Si": 0.08, "share_of_its_oxygens_on_Hf": 0.46}, "Y": {"effective_coordination_number": 5.39, "oxygen_bond_angstrom": 2.289, "share_of_its_oxygens_on_Si": 0.15, "share_of_its_oxygens_on_Hf": 0.46}}, "Si_O_Si_bridges": 46, "oxygens_on_one_Si": 4, "O_O_bonds": 0}, "structure_from_the_learned_potentials": {"cell_angstrom": [10.5, 10.5, 31.0], "elements": "O O O O O O Si O O O O O Si Si O O Si O O Si O O Si Si O O O Si O Si Si O O O O O Si O O O Si O O Si Si Si O Si Si Si Si Si O O Si Si O O O O O Si O O Si O O O O O O O Hf O Hf Hf O Hf Hf Hf O Hf O O O O O O O Hf Hf O Hf Hf O O O O Hf O O O Hf O O O O Hf O O O O O Hf O O O Hf Hf Hf O Hf O O O Hf Hf O O O O O O O O O O Hf Hf O O O Hf O O O O W O O O O W O W Y O O O W W Y O W O O O O O O O O O", "tags": "11011101000011110100001111110101011001101010001011111001111110011000000121112121222212212121211121221121211211122111211112222122112212222121112211111111111111111111111111111", "positions_angstrom": [[9.055, 2.597, 12.151], [2.306, 0.212, 13.231], [5.738, 10.232, 6.591], [4.239, 6.356, 13.353], [10.332, 4.62, 12.628], [3.638, 10.36, 10.944], [6.43, 6.566, 7.82], [0.73, 7.181, 12.475], [1.25, 0.537, 7.705], [0.655, 1.933, 5.584], [3.642, 8.702, 7.03], [6.142, 5.999, 9.341], [5.065, 2.427, 12.047], [4.948, 6.544, 10.292], [10.068, 1.301, 9.375], [4.219, 8.982, 13.13], [0.728, 7.141, 8.221], [2.262, 1.849, 9.692], [9.621, 7.134, 5.674], [8.644, 1.46, 8.559], [10.139, 5.967, 7.978], [3.02, 0.403, 5.912], [3.711, 5.082, 12.548], [8.808, 9.865, 12.31], [6.256, 7.696, 14.048], [7.899, 0.383, 11.435], [9.301, 8.602, 11.388], [0.786, 5.754, 13.263], [0.461, 9.756, 5.479], [5.092, 7.642, 12.976], [0.999, 1.764, 8.741], [4.034, 5.386, 10.974], [2.16, 6.698, 7.568], [0.794, 7.408, 9.837], [4.627, 2.192, 10.491], [4.944, 6.432, 7.105], [1.363, 0.512, 6.088], [7.82, 2.335, 9.669], [8.043, 9.411, 13.618], [7.773, 0.113, 8.333], [3.665, 1.059, 9.861], [8.379, 9.39, 6.162], [5.213, 5.004, 15.283], [7.14, 9.61, 7.219], [4.124, 10.233, 6.969], [3.674, 7.267, 7.74], [4.776, 1.084, 12.919], [10.28, 2.947, 6.569], [0.375, 8.181, 11.202], [7.039, 8.912, 14.737], [1.01, 0.402, 12.277], [7.875, 2.014, 11.275], [0.459, 5.941, 14.915], [0.056, 8.493, 7.625], [9.87, 8.713, 6.172], [3.749, 10.39, 12.565], [10.095, 0.1, 12.97], [1.132, 9.641, 11.207], [4.326, 3.625, 12.82], [5.406, 2.198, 15.883], [0.333, 2.666, 14.337], [9.252, 5.818, 6.622], [8.962, 2.128, 7.107], [5.592, 7.488, 11.438], [10.464, 2.977, 12.81], [9.746, 4.379, 5.978], [3.961, 7.389, 9.336], [6.796, 8.162, 7.883], [7.65, 5.815, 7.027], [4.055, 0.388, 8.463], [0.745, 3.134, 7.884], [0.991, 2.003, 11.922], [5.247, 6.685, 23.991], [3.241, 7.053, 19.616], [5.216, 0.404, 20.146], [8.869, 5.622, 20.344], [5.246, 2.801, 25.464], [6.98, 8.272, 21.376], [3.496, 4.097, 25.094], [1.846, 0.454, 20.194], [1.747, 2.802, 25.466], [6.998, 9.348, 25.092], [10.497, 0.318, 23.706], [6.996, 2.847, 23.51], [5.462, 4.235, 21.184], [5.249, 8.053, 25.462], [5.246, 10.493, 25.516], [3.535, 1.716, 19.941], [3.494, 2.846, 23.509], [1.621, 5.592, 20.185], [3.496, 9.347, 25.092], [5.25, 1.74, 21.852], [6.994, 4.097, 25.094], [10.489, 2.981, 21.431], [1.816, 9.521, 21.728], [1.687, 4.209, 21.678], [3.496, 0.319, 23.702], [7.145, 6.698, 19.979], [8.744, 6.683, 23.992], [10.5, 8.098, 23.506], [3.536, 9.657, 19.735], [8.713, 1.667, 21.841], [10.497, 9.345, 25.093], [1.807, 1.733, 21.855], [3.498, 5.57, 23.705], [5.26, 9.485, 21.639], [8.81, 1.949, 18.107], [1.746, 6.683, 23.99], [10.464, 4.32, 19.818], [10.436, 6.895, 19.991], [8.733, 4.219, 21.769], [8.747, 8.052, 25.463], [8.746, 10.494, 25.521], [7.056, 2.985, 21.396], [9.088, 9.782, 18.169], [1.342, 0.707, 18.07], [10.497, 2.845, 23.512], [8.684, 0.455, 19.914], [0.073, 8.366, 21.379], [3.533, 3.132, 21.374], [0.504, 9.444, 19.654], [5.248, 1.434, 23.991], [3.498, 8.096, 23.507], [1.746, 5.243, 25.517], [5.246, 5.243, 25.519], [5.053, 5.763, 19.831], [1.746, 1.433, 23.994], [8.748, 2.802, 25.467], [6.894, 9.484, 19.671], [6.964, 1.534, 19.968], [8.743, 5.243, 25.52], [6.995, 5.569, 23.704], [1.8, 6.936, 21.795], [7.0, 8.098, 23.506], [1.746, 8.052, 25.461], [6.999, 0.321, 23.704], [1.747, 10.493, 25.519], [3.489, 8.355, 21.365], [10.495, 4.097, 25.096], [8.754, 6.99, 21.914], [5.137, 6.952, 21.66], [8.808, 9.448, 21.315], [8.748, 1.435, 23.995], [10.494, 5.57, 23.706], [8.881, 5.794, 17.878], [5.376, 7.404, 18.402], [1.301, 5.734, 17.861], [4.853, 3.897, 16.505], [3.184, 0.766, 15.857], [10.105, 3.976, 16.752], [4.39, 9.054, 16.596], [3.357, 4.579, 19.904], [3.671, 7.838, 17.713], [7.213, 3.719, 16.665], [8.516, 3.652, 17.787], [7.61, 7.987, 18.066], [7.71, 4.052, 19.439], [10.214, 7.73, 16.923], [3.096, 3.509, 16.454], [0.394, 9.67, 17.584], [10.499, 5.96, 16.749], [1.323, 2.035, 16.068], [1.943, 8.609, 17.598], [4.872, 0.459, 16.265], [5.254, 4.643, 18.118], [0.236, 10.419, 16.001], [6.622, 2.723, 11.988], [3.439, 6.497, 16.704], [6.088, 10.224, 15.084], [5.25, 0.573, 17.992], [7.64, 8.364, 16.076], [2.201, 5.02, 13.066], [10.49, 1.462, 20.106]]}, "structure_after_r2SCAN": {"cell_angstrom": [10.5, 10.5, 31.0], "elements": "O O O O O O Si O O O O O Si Si O O Si O O Si O O Si Si O O O Si O Si Si O O O O O Si O O O Si O O Si Si Si O Si Si Si Si Si O O Si Si O O O O O Si O O Si O O O O O O O Hf O Hf Hf O Hf Hf Hf O Hf O O O O O O O Hf Hf O Hf Hf O O O O Hf O O O Hf O O O O Hf O O O O O Hf O O O Hf Hf Hf O Hf O O O Hf Hf O O O O O O O O O O Hf Hf O O O Hf O O O O W O O O O W O W Y O O O W W Y O W O O O O O O O O O", "tags": "11011101000011110100001111110101011001101010001011111001111110011000000121112121222212212121211121221121211211122111211112222122112212222121112211111111111111111111111111111", "positions_angstrom": [[8.926, 2.445, 12.296], [2.18, 0.239, 13.261], [5.738, 10.232, 6.591], [4.007, 6.23, 13.32], [10.169, 4.509, 12.726], [3.541, 10.316, 10.952], [6.43, 6.566, 7.82], [0.517, 7.109, 12.392], [1.25, 0.537, 7.705], [0.655, 1.933, 5.584], [3.642, 8.702, 7.03], [6.142, 5.999, 9.341], [4.99, 2.328, 12.072], [4.953, 6.536, 10.29], [10.068, 1.286, 9.358], [3.965, 8.879, 13.127], [0.728, 7.141, 8.221], [2.247, 1.843, 9.706], [9.621, 7.134, 5.674], [8.644, 1.46, 8.559], [10.139, 5.967, 7.978], [3.02, 0.403, 5.912], [3.633, 4.974, 12.386], [8.692, 9.682, 12.102], [5.934, 7.66, 14.219], [7.756, 0.3, 11.405], [9.283, 8.609, 11.022], [0.741, 5.656, 13.079], [0.461, 9.756, 5.479], [4.875, 7.55, 13.041], [0.999, 1.764, 8.741], [4.147, 5.267, 10.881], [2.16, 6.698, 7.568], [0.881, 7.365, 9.814], [4.61, 2.108, 10.508], [4.944, 6.432, 7.105], [1.363, 0.512, 6.088], [7.832, 2.314, 9.71], [7.908, 8.799, 13.16], [7.773, 0.113, 8.333], [3.624, 1.011, 9.868], [8.379, 9.39, 6.162], [5.768, 4.925, 14.853], [7.14, 9.61, 7.219], [4.124, 10.233, 6.969], [3.674, 7.267, 7.74], [4.685, 0.98, 12.94], [10.28, 2.947, 6.569], [0.336, 8.136, 11.116], [7.126, 8.684, 14.544], [0.857, 0.308, 12.308], [7.795, 1.938, 11.308], [0.824, 5.855, 14.743], [0.056, 8.493, 7.625], [9.87, 8.713, 6.172], [3.601, 10.326, 12.576], [9.918, -0.111, 12.923], [1.122, 9.561, 11.262], [4.185, 3.521, 12.802], [5.879, 2.239, 15.661], [0.405, 2.518, 14.308], [9.252, 5.818, 6.622], [8.962, 2.128, 7.107], [5.483, 7.433, 11.53], [10.366, 2.868, 12.845], [9.746, 4.379, 5.978], [3.961, 7.389, 9.336], [6.796, 8.162, 7.883], [7.65, 5.815, 7.027], [4.055, 0.388, 8.463], [0.745, 3.134, 7.884], [0.805, 1.882, 11.873], [5.844, 6.634, 23.745], [3.818, 6.976, 19.381], [5.807, 0.338, 19.903], [9.449, 5.557, 20.107], [5.843, 2.75, 25.218], [7.563, 8.204, 21.122], [4.094, 4.046, 24.848], [2.423, 0.396, 19.949], [2.344, 2.75, 25.221], [7.595, 9.297, 24.846], [11.094, 0.267, 23.46], [7.594, 2.796, 23.264], [6.053, 4.175, 20.922], [5.846, 8.002, 25.216], [5.844, 10.442, 25.27], [4.118, 1.645, 19.701], [4.092, 2.795, 23.263], [2.216, 5.527, 19.944], [4.094, 9.296, 24.846], [5.836, 1.685, 21.607], [7.592, 4.046, 24.848], [11.08, 2.926, 21.186], [2.412, 9.463, 21.469], [2.285, 4.148, 21.43], [4.094, 0.268, 23.456], [7.741, 6.644, 19.717], [9.342, 6.632, 23.746], [11.097, 8.046, 23.26], [4.123, 9.577, 19.463], [9.306, 1.605, 21.591], [11.094, 9.294, 24.847], [2.396, 1.672, 21.604], [4.095, 5.519, 23.459], [5.84, 9.426, 21.394], [9.312, 1.84, 17.854], [2.344, 6.632, 23.744], [11.052, 4.264, 19.584], [11.021, 6.829, 19.76], [9.32, 4.156, 21.527], [9.344, 8.001, 25.217], [9.344, 10.443, 25.275], [7.64, 2.923, 21.154], [9.641, 9.726, 17.922], [1.876, 0.636, 17.822], [11.095, 2.794, 23.266], [9.266, 0.383, 19.69], [0.658, 8.3, 21.139], [4.128, 3.069, 21.126], [1.04, 9.398, 19.425], [5.845, 1.383, 23.745], [4.095, 8.045, 23.261], [2.344, 5.192, 25.271], [5.844, 5.192, 25.273], [5.646, 5.692, 19.558], [2.344, 1.382, 23.748], [9.345, 2.751, 25.221], [7.485, 9.422, 19.433], [7.549, 1.463, 19.746], [9.34, 5.192, 25.274], [7.592, 5.518, 23.458], [2.394, 6.876, 21.552], [7.598, 8.047, 23.26], [2.344, 8.0, 25.215], [7.596, 0.27, 23.458], [2.345, 10.441, 25.273], [4.081, 8.287, 21.118], [11.093, 4.046, 24.85], [9.339, 6.926, 21.666], [5.732, 6.888, 21.404], [9.39, 9.379, 21.085], [9.346, 1.383, 23.749], [11.092, 5.518, 23.46], [9.42, 5.713, 17.683], [5.939, 7.415, 18.214], [1.892, 5.74, 17.62], [5.303, 3.958, 16.162], [3.675, 0.786, 15.7], [10.71, 3.913, 16.646], [4.869, 9.101, 16.425], [3.953, 4.506, 19.653], [4.248, 7.808, 17.51], [7.824, 3.676, 16.373], [9.06, 3.551, 17.556], [8.215, 7.934, 17.795], [8.263, 3.978, 19.201], [10.658, 7.672, 16.753], [3.553, 3.565, 16.091], [0.945, 9.581, 17.355], [11.01, 5.899, 16.594], [1.75, 1.973, 15.831], [2.46, 8.484, 17.412], [5.375, 0.492, 16.054], [5.802, 4.662, 17.78], [0.79, 10.3, 15.761], [6.539, 2.644, 12.028], [4.105, 6.475, 16.463], [6.542, 10.212, 14.847], [5.84, 0.583, 17.76], [7.939, 8.164, 15.783], [2.046, 4.922, 12.495], [11.073, 1.413, 19.862]]}, "run_times": ["melt and quench of 2 cells with the learned potential PET-MAD, 64 runs (173 atoms): 2,105 to 6,368 s each on 4 vCPUs (AMD EPYC, Intel Xeon).", "r²SCAN relaxation, 128 runs (173 atoms): 142 to 796 s each on 16 vCPUs (AMD EPYC, Intel Xeon).", "HSE06 single point, 4 runs (173 atoms): 520 to 941 s each on 16 vCPUs (AMD EPYC, Intel Xeon)."]}